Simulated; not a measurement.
{"material": "InP₀.₆₈₇₅Sb₀.₃₁₂₅/CdSe on GaSb(110)", "family": "junctions between semiconductors of different families", "design": {"substrate": "GaSb", "face": "110", "first": "InP0.6875Sb0.3125", "second": "CdSe"}, "junction": "InP₀.₆₈₇₅Sb₀.₃₁₂₅/CdSe on GaSb(110)", "substrate": "GaSb", "face": "110", "method": "VASP 6.6.1. Each layer is strained to the substrate's lattice and relaxed in r²SCAN+rVV10. Its band edges are HSE06's, plus the shift that spin–orbit coupling gives the valence edge in r²SCAN. A superlattice of the two, relaxed in r²SCAN, lines them up. An alloy's conduction edge is the centre of its lowest unfolded valley. In the first layer, high levels have a lower weight in that centre, which falls to nothing between 1.2 and 1.6 eV above the mean energy of the lower half of the valley's weight. In the first layer, the small cell gives only each valley's mean over its equivalent points, which is split as the same strain splits it in the parent crystals, by their HSE06 runs. A parent with no gap, or with no run under this sign of strain, takes a similar crystal's splitting. An alloy's valence edge comes from the centre of its cell's three top levels, split again by the standard three-band formula, with its parents' calculated splitting under this strain and the cell's own strength of spin–orbit coupling.", "check_against_measurements": {"summary": "Against 14 measured junctions between families, the barrier for holes missed by 0.38 eV on average and by up to 0.75. Ten have germanium or its tin alloy as one side, six of them from one laboratory, and all ten steps came out too large in size. Only two join a III–V to a II–VI, and both came out about 0.2 eV too small. The other two, with silicon and copper chloride, came out 0.6 eV too small, and silicon-rich layers were left out of these rules after that was seen. Ten were measured on (001), where the offset depends on the interface's make-up, and all were calculated on (110). Barriers for electrons missed by 0.34 on average, their changes were no better than predicting none, and the gaps weren't scored.", "properties": {"barrier for holes": {"bar": "missed, with values 0.38 eV off on average against a bar of 0.34, though its error in a change is 0.17 where predicting no change has 0.49", "least_change_taken_as_resolved": "0.65 eV"}}, "failed": {"barrier for electrons": "an error in a change of 0.34 eV, against a bar of 0.17 and 0.33 for predicting no change"}}, "limits": "The atoms are at rest and the interfaces abrupt. Each layer is taken as coherent and uniform, whether or not it could be grown so. This method's gaps are mostly too small, by up to about 0.3 eV in cubic III–V compounds, 0.5 in cubic II–VI ones and 0.9 in ZnO, so it can close a narrow gap that is really open. Real interfaces between families mix and dope each other, which is left out. Against the centre of the top levels in cells of 256 atoms, in r²SCAN without spin–orbit coupling, an alloy's valence edge was mostly within 0.04 eV, but up to 0.12 too low in alloys of very unlike anions, whose highest, partly localised level lay up to 0.18 above it. The small cell also mixes the valleys, so the conduction edge can lie 0.3 eV or more above the cell's lowest level, and is then uncertain by about 0.1. The check against measurements was made without the lower weight of high levels or the parents' splitting of the valleys, so it doesn't test those steps.", "definition": "A barrier is the step in energy that a carrier meets in passing from the first layer into the second, as the mean of the superlattice's two interfaces. For electrons it is the second layer's conduction edge less the first's, and for holes the first layer's valence edge less the second's.", "barriers_eV": {"HSE06": {"electrons": -0.116, "holes": 0.964}, "HSE06 with spin–orbit coupling": {"electrons": -0.116, "holes": 0.96}}, "alignment_as_calculated": "of type II, with electrons in the second layer and holes in the first, whose edges lie 0.43 eV apart (within the method's error of touching), though its smaller barrier is near enough to zero for the method's error to change the type", "first_layer": {"material": "InP0.6875Sb0.3125", "cell": "one special quasirandom structure of 32 atoms", "unstrained_a_by_Vegards_law_A": 6.086, "mean_strain_in_plane_percent": 0.38, "strain_along_growth_axis_percent": -0.29, "mean_tensile_stress_in_plane_GPa": 0.6, "mean_bond_lengths_A": {"In–P": 2.582, "In–Sb": 2.777}, "band_gap_eV": {"HSE06": 0.657, "HSE06 with spin–orbit coupling": 0.545}, "HSE06_valleys_above_conduction_edge_eV": {"Γ": [0.0], "L": [0.82, 0.82, 0.88, 0.88], "X": [1.26, 1.26, 1.27], "Δ": [1.3, 1.3, 1.31]}, "splitting_of_top_two_valence_bands_from_its_parents_under_this_strain_eV": 0.028, "small_cells_own_highest_level_above_the_valence_edge_eV": 0.069, "structure_before_relaxing": {"cell_A": [[8.639, 0.0, 0.0], [0.0, 12.218, 0.0], [0.0, 0.0, 8.587]], "symbols": ["In", "P", "In", "P", "In", "Sb", "In", "P", "In", "P", "In", "P", "In", "P", "In", "Sb", "In", "P", "In", "P", "In", "P", "In", "P", "In", "P", "In", "Sb", "In", "Sb", "In", "Sb"], "positions_A": [[0.0, 0.0, 1.073], [0.0, 1.527, 3.22], [2.16, 3.054, 3.22], [2.16, 4.582, 1.073], [0.0, 0.0, 5.367], [0.0, 1.527, 7.514], [2.16, 3.054, 7.514], [2.16, 4.582, 5.367], [0.0, 6.109, 1.073], [0.0, 7.636, 3.22], [2.16, 9.164, 3.22], [2.16, 10.691, 1.073], [0.0, 6.109, 5.367], [0.0, 7.636, 7.514], [2.16, 9.164, 7.514], [2.16, 10.691, 5.367], [4.32, 0.0, 1.073], [4.32, 1.527, 3.22], [6.48, 3.054, 3.22], [6.48, 4.582, 1.073], [4.32, 0.0, 5.367], [4.32, 1.527, 7.514], [6.48, 3.054, 7.514], [6.48, 4.582, 5.367], [4.32, 6.109, 1.073], [4.32, 7.636, 3.22], [6.48, 9.164, 3.22], [6.48, 10.691, 1.073], [4.32, 6.109, 5.367], [4.32, 7.636, 7.514], [6.48, 9.164, 7.514], [6.48, 10.691, 5.367]]}, "structure_after_relaxing": {"cell_A": [[8.639, 0.0, 0.0], [0.0, 12.218, 0.0], [0.0, 0.0, 8.582]], "symbols": ["In", "P", "In", "P", "In", "Sb", "In", "P", "In", "P", "In", "P", "In", "P", "In", "Sb", "In", "P", "In", "P", "In", "P", "In", "P", "In", "P", "In", "Sb", "In", "Sb", "In", "Sb"], "positions_A": [[0.132, 0.013, 1.233], [0.019, 1.673, 3.166], [2.152, 3.099, 3.213], [2.158, 4.584, 1.112], [-0.007, 0.158, 5.18], [0.008, 1.619, 7.533], [2.264, 3.229, 7.508], [2.158, 4.58, 5.319], [0.004, 6.03, 1.083], [0.026, 7.515, 3.2], [2.174, 9.008, 3.115], [2.172, 10.69, 1.146], [0.024, 6.056, 5.355], [0.052, 7.505, 7.532], [2.026, 9.172, 7.656], [2.165, 10.698, 5.332], [4.197, 0.119, 1.082], [4.299, 1.649, 3.195], [6.486, 3.074, 3.194], [6.481, 4.588, 1.112], [4.309, 0.255, 5.374], [4.29, 1.66, 7.545], [6.356, 3.201, 7.527], [6.48, 4.583, 5.321], [4.318, 5.957, 1.197], [4.286, 7.513, 3.192], [6.459, 8.869, 3.21], [6.471, 10.691, 1.125], [4.301, 5.984, 5.224], [4.302, 7.554, 7.519], [6.652, 9.034, 7.507], [6.46, 10.692, 5.304]]}}, "second_layer": {"material": "CdSe", "cell": "four atoms", "unstrained_a_by_Vegards_law_A": 6.115, "mean_strain_in_plane_percent": -0.1, "strain_along_growth_axis_percent": 0.06, "mean_tensile_stress_in_plane_GPa": -0.1, "mean_bond_lengths_A": {"Cd–Se": 2.647}, "band_gap_eV": {"HSE06": 1.505, "HSE06 with spin–orbit coupling": 1.389}, "HSE06_valleys_above_conduction_edge_eV": {"Γ": [0.0], "L": [1.85, 1.85, 1.85, 1.85], "X": [2.47, 2.47, 2.47], "Δ": [2.58, 2.58, 2.57]}, "r2SCAN_splitting_of_top_two_valence_bands_eV": 0.003, "structure_before_relaxing": {"cell_A": [[4.32, 0.0, 0.0], [0.0, 6.109, 0.0], [0.0, 0.0, 4.327]], "symbols": ["Cd", "Se", "Cd", "Se"], "positions_A": [[0.0, 0.0, 1.082], [0.0, 1.527, 3.245], [2.16, 3.054, 3.245], [2.16, 4.582, 1.082]]}, "structure_after_relaxing": {"cell_A": [[4.32, 0.0, 0.0], [0.0, 6.109, 0.0], [0.0, 0.0, 4.327]], "symbols": ["Cd", "Se", "Cd", "Se"], "positions_A": [[0.0, 0.0, 1.082], [0.0, 1.527, 3.245], [2.16, 3.054, 3.245], [2.16, 4.582, 1.082]]}}, "superlattice_before_relaxing": {"cell_A": [[8.639, 0.0, 0.0], [0.0, 12.218, 0.0], [0.0, 0.0, 34.47]], "symbols": ["In", "P", "In", "P", "In", "Sb", "In", "P", "In", "P", "In", "P", "In", "P", "In", "Sb", "In", "P", "In", "P", "In", "P", "In", "P", "In", "P", "In", "Sb", "In", "Sb", "In", "Sb", "In", "P", "In", "P", "In", "Sb", "In", "P", "In", "P", "In", "P", "In", "P", "In", "Sb", "In", "P", "In", "P", "In", "P", "In", "P", "In", "P", "In", "Sb", "In", "Sb", "In", "Sb", "Cd", "Se", "Cd", "Se", "Cd", "Se", "Cd", "Se", "Cd", "Se", "Cd", "Se", "Cd", "Se", "Cd", "Se", "Cd", "Se", "Cd", "Se", "Cd", "Se", "Cd", "Se", "Cd", "Se", "Cd", "Se", "Cd", "Se", "Cd", "Se", "Cd", "Se", "Cd", "Se", "Cd", "Se", "Cd", "Se", "Cd", "Se", "Cd", "Se", "Cd", "Se", "Cd", "Se", "Cd", "Se", "Cd", "Se", "Cd", "Se", "Cd", "Se", "Cd", "Se", "Cd", "Se", "Cd", "Se", "Cd", "Se"], "positions_A": [[0.132, 0.013, 1.233], [0.019, 1.673, 3.166], [2.152, 3.099, 3.213], [2.158, 4.584, 1.112], [8.633, 0.158, 5.18], [0.008, 1.619, 7.533], [2.264, 3.229, 7.508], [2.158, 4.58, 5.319], [0.004, 6.03, 1.083], [0.026, 7.515, 3.2], [2.174, 9.008, 3.115], [2.172, 10.69, 1.146], [0.024, 6.056, 5.355], [0.052, 7.505, 7.532], [2.026, 9.172, 7.656], [2.165, 10.698, 5.332], [4.197, 0.119, 1.082], [4.299, 1.649, 3.195], [6.486, 3.074, 3.194], [6.481, 4.588, 1.112], [4.309, 0.255, 5.374], [4.29, 1.66, 7.545], [6.356, 3.201, 7.527], [6.48, 4.583, 5.321], [4.318, 5.957, 1.197], [4.286, 7.513, 3.192], [6.459, 8.869, 3.21], [6.471, 10.691, 1.125], [4.301, 5.984, 5.224], [4.302, 7.554, 7.519], [6.652, 9.034, 7.507], [6.46, 10.692, 5.304], [0.132, 0.013, 9.815], [0.019, 1.673, 11.748], [2.152, 3.099, 11.795], [2.158, 4.584, 9.694], [8.633, 0.158, 13.762], [0.008, 1.619, 16.115], [2.264, 3.229, 16.09], [2.158, 4.58, 13.901], [0.004, 6.03, 9.665], [0.026, 7.515, 11.782], [2.174, 9.008, 11.697], [2.172, 10.69, 9.728], [0.024, 6.056, 13.937], [0.052, 7.505, 16.114], [2.026, 9.172, 16.238], [2.165, 10.698, 13.914], [4.197, 0.119, 9.664], [4.299, 1.649, 11.777], [6.486, 3.074, 11.776], [6.481, 4.588, 9.694], [4.309, 0.255, 13.956], [4.29, 1.66, 16.127], [6.356, 3.201, 16.109], [6.48, 4.583, 13.903], [4.318, 5.957, 9.779], [4.286, 7.513, 11.774], [6.459, 8.869, 11.792], [6.471, 10.691, 9.707], [4.301, 5.984, 13.806], [4.302, 7.554, 16.101], [6.652, 9.034, 16.089], [6.46, 10.692, 13.886], [0.0, -0.0, 18.246], [0.0, 1.527, 20.409], [2.16, 3.054, 20.409], [2.16, 4.582, 18.246], [0.0, -0.0, 22.572], [0.0, 1.527, 24.735], [2.16, 3.054, 24.735], [2.16, 4.582, 22.572], [0.0, -0.0, 26.899], [0.0, 1.527, 29.062], [2.16, 3.054, 29.062], [2.16, 4.582, 26.899], [0.0, -0.0, 31.225], [0.0, 1.527, 33.388], [2.16, 3.054, 33.388], [2.16, 4.582, 31.225], [0.0, 6.109, 18.246], [0.0, 7.636, 20.409], [2.16, 9.164, 20.409], [2.16, 10.691, 18.246], [0.0, 6.109, 22.572], [0.0, 7.636, 24.735], [2.16, 9.164, 24.735], [2.16, 10.691, 22.572], [0.0, 6.109, 26.899], [0.0, 7.636, 29.062], [2.16, 9.164, 29.062], [2.16, 10.691, 26.899], [0.0, 6.109, 31.225], [0.0, 7.636, 33.388], [2.16, 9.164, 33.388], [2.16, 10.691, 31.225], [4.32, -0.0, 18.246], [4.32, 1.527, 20.409], [6.48, 3.054, 20.409], [6.48, 4.582, 18.246], [4.32, -0.0, 22.572], [4.32, 1.527, 24.735], [6.48, 3.054, 24.735], [6.48, 4.582, 22.572], [4.32, -0.0, 26.899], [4.32, 1.527, 29.062], [6.48, 3.054, 29.062], [6.48, 4.582, 26.899], [4.32, -0.0, 31.225], [4.32, 1.527, 33.388], [6.48, 3.054, 33.388], [6.48, 4.582, 31.225], [4.32, 6.109, 18.246], [4.32, 7.636, 20.409], [6.48, 9.164, 20.409], [6.48, 10.691, 18.246], [4.32, 6.109, 22.572], [4.32, 7.636, 24.735], [6.48, 9.164, 24.735], [6.48, 10.691, 22.572], [4.32, 6.109, 26.899], [4.32, 7.636, 29.062], [6.48, 9.164, 29.062], [6.48, 10.691, 26.899], [4.32, 6.109, 31.225], [4.32, 7.636, 33.388], [6.48, 9.164, 33.388], [6.48, 10.691, 31.225]]}, "superlattice_after_relaxing": {"cell_A": [[8.639, 0.0, 0.0], [0.0, 12.218, 0.0], [0.0, 0.0, 34.47]], "symbols": ["In", "P", "In", "P", "In", "Sb", "In", "P", "In", "P", "In", "P", "In", "P", "In", "Sb", "In", "P", "In", "P", "In", "P", "In", "P", "In", "P", "In", "Sb", "In", "Sb", "In", "Sb", "In", "P", "In", "P", "In", "Sb", "In", "P", "In", "P", "In", "P", "In", "P", "In", "Sb", "In", "P", "In", "P", "In", "P", "In", "P", "In", "P", "In", "Sb", "In", "Sb", "In", "Sb", "Cd", "Se", "Cd", "Se", "Cd", "Se", "Cd", "Se", "Cd", "Se", "Cd", "Se", "Cd", "Se", "Cd", "Se", "Cd", "Se", "Cd", "Se", "Cd", "Se", "Cd", "Se", "Cd", "Se", "Cd", "Se", "Cd", "Se", "Cd", "Se", "Cd", "Se", "Cd", "Se", "Cd", "Se", "Cd", "Se", "Cd", "Se", "Cd", "Se", "Cd", "Se", "Cd", "Se", "Cd", "Se", "Cd", "Se", "Cd", "Se", "Cd", "Se", "Cd", "Se", "Cd", "Se", "Cd", "Se", "Cd", "Se"], "positions_A": [[0.11, 0.071, 1.184], [0.015, 1.782, 3.082], [2.16, 3.207, 3.218], [2.16, 4.649, 1.108], [8.63, 0.254, 5.096], [0.006, 1.705, 7.467], [2.259, 3.326, 7.491], [2.161, 4.691, 5.315], [0.003, 6.034, 1.203], [0.022, 7.622, 3.216], [2.165, 9.105, 3.079], [2.164, 10.775, 1.125], [0.022, 6.163, 5.356], [0.048, 7.619, 7.516], [2.023, 9.276, 7.627], [2.162, 10.793, 5.303], [4.218, 0.071, 1.295], [4.305, 1.756, 3.243], [6.478, 3.194, 3.204], [6.478, 4.654, 1.106], [4.311, 0.342, 5.396], [4.291, 1.766, 7.535], [6.361, 3.3, 7.502], [6.479, 4.697, 5.318], [4.316, 6.03, 1.117], [4.291, 7.618, 3.097], [6.468, 8.992, 3.124], [6.479, 10.717, 0.963], [4.302, 6.101, 5.158], [4.304, 7.665, 7.466], [6.652, 9.152, 7.489], [6.46, 10.782, 5.26], [0.129, 0.114, 9.765], [0.023, 1.767, 11.707], [2.149, 3.213, 11.758], [2.154, 4.696, 9.662], [8.634, 0.263, 13.732], [-0.009, 1.63, 16.132], [2.257, 3.195, 15.939], [2.15, 4.699, 13.866], [0.001, 6.14, 9.635], [0.028, 7.627, 11.736], [2.177, 9.115, 11.668], [2.171, 10.793, 9.694], [0.008, 6.179, 13.885], [-0.003, 7.611, 16.044], [2.045, 9.114, 16.097], [2.168, 10.799, 13.883], [4.195, 0.215, 9.626], [4.295, 1.759, 11.71], [6.489, 3.169, 11.712], [6.483, 4.697, 9.652], [4.317, 0.344, 13.853], [4.325, 1.723, 16.005], [6.381, 3.218, 15.912], [6.483, 4.701, 13.814], [4.319, 6.069, 9.734], [4.284, 7.612, 11.744], [6.457, 8.971, 11.816], [6.467, 10.786, 9.713], [4.305, 6.105, 13.798], [4.33, 7.56, 16.163], [6.604, 9.136, 16.148], [6.465, 10.79, 13.928], [-0.001, -0.068, 18.305], [0.001, 1.403, 20.504], [2.162, 2.913, 20.408], [2.136, 4.502, 18.267], [0.003, -0.108, 22.669], [0.001, 1.439, 24.804], [2.162, 2.961, 24.748], [2.155, 4.461, 22.564], [0.005, -0.099, 26.957], [-0.005, 1.427, 29.115], [2.162, 2.938, 29.08], [2.158, 4.472, 26.924], [0.007, -0.093, 31.28], [0.027, 1.508, 33.413], [2.159, 3.127, 33.553], [2.159, 4.453, 31.249], [0.002, 6.125, 18.1], [0.004, 7.532, 20.374], [2.159, 9.071, 20.438], [2.196, 10.637, 18.271], [0.002, 6.008, 22.553], [0.004, 7.515, 24.741], [2.158, 9.06, 24.77], [2.164, 10.59, 22.606], [0.002, 6.012, 26.929], [0.001, 7.531, 29.107], [2.16, 9.069, 29.108], [2.164, 10.588, 26.938], [0.014, 5.992, 31.269], [0.059, 7.536, 33.455], [2.164, 9.246, 33.56], [2.166, 10.596, 31.276], [4.321, 0.1, 17.984], [4.321, 1.387, 20.344], [6.479, 2.917, 20.406], [6.504, 4.505, 18.258], [4.318, -0.085, 22.557], [4.32, 1.425, 24.741], [6.478, 2.964, 24.758], [6.484, 4.462, 22.568], [4.318, -0.082, 26.929], [4.326, 1.418, 29.119], [6.479, 2.965, 29.118], [6.482, 4.475, 26.939], [4.315, -0.07, 31.324], [4.293, 1.501, 33.493], [6.481, 3.071, 33.589], [6.485, 4.467, 31.303], [4.319, 5.998, 18.413], [4.315, 7.545, 20.543], [6.48, 9.054, 20.462], [6.442, 10.643, 18.318], [4.318, 5.977, 22.671], [4.317, 7.526, 24.806], [6.482, 9.045, 24.744], [6.476, 10.597, 22.602], [4.318, 5.996, 26.962], [4.321, 7.538, 29.11], [6.481, 9.063, 29.016], [6.478, 10.602, 26.881], [4.311, 5.973, 31.238], [4.263, 7.539, 33.396], [6.482, 9.023, 33.267], [6.475, 10.611, 31.158]]}, "run_times": ["r²SCAN+rVV10 relaxation of a strained layer in VASP, 2 runs (4 to 32 atoms): 61 to 3,056 s each on 16 vCPUs (Intel Xeon).", "r²SCAN and HSE06 levels of a strained layer in VASP, 2 runs (4 to 32 atoms): 101 to 2,687 s each on 16 vCPUs (AMD EPYC, Intel Xeon).", "r²SCAN levels of a strained layer, without and with spin–orbit coupling, in VASP, 2 runs (4 to 32 atoms): 48 to 985 s each on 16 vCPUs (AMD EPYC, Intel Xeon).", "r²SCAN relaxation of the superlattice in VASP (128 atoms): 4,427 s on 60 vCPUs (AMD EPYC)."]}